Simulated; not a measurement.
{"what": "The least recoil energy that knocks SiF off a surface, as in sputtering and in the ion step of plasma atomic layer etching", "surface": "β-Si₃N₄(0001) with 6.0 F and 6.0 NH per nm²", "kick": "It's given to the group SiF, led by its Si, 25° from the outward normal, towards one azimuth that was drawn at random from those with no atom straight ahead. All its atoms get the same velocity, whereas a real collision usually hits one. Of a recoil of the Si alone, only 60% would be the motion of the group as a whole, so its threshold could be quite different.", "series": "Other records change the material, its ending, the modifier, its coverage, the kicked atoms or the angle.", "method": "Born–Oppenheimer molecular dynamics in plane-wave PAW DFT, with r²SCAN in VASP, a cutoff of 400 eV and no dipole correction. It has Γ alone, Gaussian smearing of 0.08 eV, whose free energy it follows, and the PAW files F, H, N and Si.", "search": "The kicked atoms are given one common velocity, and the rest start still, at 0 K. Velocity Verlet moves them on VASP's forces, with no thermostat and a time step that keeps each move under about 0.1 Å. As bonds stretch, the electrons are solved again from spin-polarised starts, and a lower state is taken. A trial near the threshold then goes back to about where that state became the lower. The energy that it still gains is added to the outward motion of the kicked atoms and their ligands. A trial ends once the leading atom has turned back, or has come clear, with whatever it carries, by 2.5 Å more than the covalent radii's sum and at least 4 Å, or by 0.8 Å less once it's over the whole slab and pulled by under 0.2 eV/Å. One that does neither in 1.6 ps or 700 steps, or that nears the slab's next image, counts as not leaving. One that is clear counts as leaving if it has energy to spare. That is its kinetic energy along the normal, less the binding that remains and the numerical drift of the total energy, of which a hot molecule, or one with atoms that weren't kicked, is charged only its rise's share. The binding comes from the slab and the fragment calculated apart, each neutral and as it stands. Kicks are tried until one that takes it off and one that doesn't lie within 6%. That assumes that a stronger kick never does less, which can fail where the atom runs into others or can take them with it. Where that seemed likely, a weaker kick was tried too.", "limits": "This is one site and one direction, and counts only the first flight. What leaves is taken to be neutral, and the electrons stay in their lowest state that was found. Their total spin is free to change, which a real flight may be too quick for, and would then cost more. There are no vibrations, which would spread the threshold, and no spin–orbit coupling, which would lower it for a heavy open-shell atom. It isn't the ion energy at which sputtering begins, since an ion passes on only part of its energy, and that has to be turned outwards.", "check_against_measurements": "Three thresholds in r²SCAN were checked against electron-beam damage. A threshold's largest part is the energy to free an atom, which was checked by 24 elements' cohesive energies, without zero-point or spin–orbit terms. In r²SCAN those are a mean of 0.36 eV (6%) off, and the differences between elements 0.51 eV (25%), of which 94% have the right sign. The three thresholds meet the marks that were set beforehand, and those differences miss theirs, of 20%. Neither check has a surface of this sort, so it's unchecked.", "slab": "F₉H₂₇N₆₀Si₄₅, over 150 Å². The slab was cut from the bulk crystal, with five atomic planes. Its lowest layers are held at the bulk's places, and their cut bonds are capped with H. Its top was annealed with the learned potential PET-MAD-S 1.6, and r²SCAN+rVV10 then chose among several forms. The crystal's own narrow channels run straight through the slab, to its held back. Its lowest empty level lies at its back. Its lattice is r²SCAN+rVV10's, from our DFT code. Its free atoms were relaxed in r²SCAN in VASP, to a largest force of 0.04 eV/Å.", "threshold_in_r²SCAN": {"eV": 21.3, "between_eV": [20.75, 21.89], "found": "as the middle of those two kicks, to within 2.7%", "the_Si_leaves_just_above_it_as": "SiF", "ratio_to_the_frozen_removal_energy": 1.61, "note": "After a kick of 20.75 eV, SiF turns back, with any bonds to the slab stretched far or broken. It then still has 2.5 eV of sideways motion, and wasn't followed further, so it might bounce off, and a kick under this threshold remove it in the end."}, "the_kicked_atoms": {"about": "In r²SCAN, before the kick. Bonds are judged by distance, up to 1.25 times the covalent radii's sum, but none is counted between a compound's cations, and only one for an H on a non-metal. Bader's charges scatter by about 0.1 e between like atoms.", "kicked_mass_Da": 47.1, "depth_of_the_Si_under_the_highest_atom_Å": 1.28, "bonds_to_the_rest_Å": {"Si–N": [1.69, 1.71, 1.72]}, "bonds_within_the_group_Å": {"Si–F": [1.6]}, "Bader_charges_e": {"the_kicked_Si": 3.13, "the_whole_group": 2.27, "mean_of_the_atoms_that_hold_it": {"N": -2.2}}, "the_slab's_gap_on_these_k_points_eV": 4.95}, "frozen_removal_energy": {"about": "The energy to take the kicked atoms far away with every atom frozen, theirs and the slab's, as single points on the r²SCAN structure. The slab and the free atoms are each neutral, and each the lowest that a few starting spins led to. The other methods start from r²SCAN's electronic states, and only rVV10 has long-range dispersion. Nothing relaxes, so it's more than a desorption energy.", "eV": {"r²SCAN": 13.22, "r²SCAN+rVV10": 13.46, "PBEsol": 13.35, "RPBE": 11.87, "HSE06": 13.37}, "the_methods": "agree that it costs energy", "spread_eV": 1.58, "spread_%_of_r²SCAN's": 12.0, "moments_in_r²SCAN_μB": {"free SiF": 1, "the slab that is left": 3.0}}, "trials_in_r²SCAN": [{"kick_eV": 20.75, "outcome": "the Si turned back, while still moving fast sideways", "after_fs": 141, "steps_calculated": 106, "highest_rise_of_the_group's_centre_Å": 3.8, "gained_by_changes_of_spin_state_eV": 0.03, "drift_of_the_total_energy_%_of_the_kick": 1.0}, {"kick_eV": 21.89, "outcome": "SiF leaves", "after_fs": 125, "steps_calculated": 97, "highest_rise_of_the_group's_centre_Å": 4.52, "kinetic_energy_along_the_normal_eV": 0.43, "binding_that_remains_eV": 0.19, "spare_eV": 0.13, "gained_by_changes_of_spin_state_eV": 0.04, "drift_of_the_total_energy_%_of_the_kick": 1.0}, {"kick_eV": 22.65, "outcome": "SiF leaves", "after_fs": 113, "steps_calculated": 92, "highest_rise_of_the_group's_centre_Å": 4.77, "kinetic_energy_along_the_normal_eV": 1.26, "binding_that_remains_eV": 0.27, "spare_eV": 0.9, "gained_by_changes_of_spin_state_eV": 0.04, "drift_of_the_total_energy_%_of_the_kick": 0.7}, {"kick_eV": 25.94, "outcome": "SiF leaves", "after_fs": 82, "steps_calculated": 78, "highest_rise_of_the_group's_centre_Å": 4.95, "kinetic_energy_along_the_normal_eV": 5.2, "binding_that_remains_eV": 0.31, "spare_eV": 4.81, "gained_by_changes_of_spin_state_eV": 0.07, "drift_of_the_total_energy_%_of_the_kick": 0.5}], "the_slowest_flight_that_left": {"about": "In r²SCAN, after the kick of 21.89 eV. The rise, the kinetic energy and the pull are along the normal, for the centre of mass of the kicked atoms with any ligands that hung on them, less any that have broken away. Their moment is that within the PAW spheres, which hold only part of it.", "columns": ["fs", "rise_Å", "kinetic_energy_eV", "the_cell's_potential_energy_eV", "pull_back_eV_per_Å", "moment_μB"], "rows": [[6.69, 0.56, 15.37, 3.36, 7.06, 0.0], [12.6, 1.0, 11.99, 6.81, 8.05, 0.0], [21.06, 1.54, 8.36, 10.02, 5.22, 0.36], [30.51, 2.05, 5.9, 12.27, 4.26, 0.24], [41.41, 2.54, 4.24, 13.02, 2.83, 0.04], [54.11, 3.02, 2.93, 13.24, 2.55, 0.0], [69.57, 3.5, 1.89, 14.67, 1.97, 0.0], [92.06, 4.02, 0.83, 15.8, 1.75, 0.06], [125.03, 4.52, 0.43, 15.46, 0.17, 0.28]], "hardest_pull_eV_per_Å": 8.12, "at_a_rise_of_Å": 1.07, "as_SiF_comes_clear": {"angle_from_the_normal_deg": 68, "kinetic_energy_of_its_sideways_motion_eV": 2.6, "kinetic_energy_of_its_rotation_and_vibration_eV": 0.38, "kinetic_energy_of_the_slab_eV": 3.24, "largest_move_of_an_atom_of_the_slab_Å": 2.03}}, "tests_of_the_method": {"The frozen removal energy in r²SCAN on a shifted 2×2 mesh": {"eV": 13.21, "difference_eV": 0.0, "difference_%": 0.0}, "The frozen removal energy in r²SCAN with harder or semicore PAW files at 600 eV": {"eV": 13.23, "difference_eV": 0.02, "difference_%": 0.1}}, "structure": {"about": "In Å, with atoms counted from 0.", "cell": [[13.158, 0.0, 0.0], [-6.579, 11.395, 0.0], [0.0, 0.0, 22.3]], "symbols": ["Si", "Si", "Si", "Si", "Si", "Si", "Si", "Si", "Si", "N", "N", "N", "N", "N", "N", "N", "N", "N", "N", "N", "N", "Si", "Si", "Si", "Si", "Si", "Si", "Si", "Si", "Si", "N", "N", "N", "N", "N", "N", "N", "N", "N", "N", "N", "N", "Si", "Si", "Si", "Si", "Si", "Si", "Si", "Si", "Si", "N", "N", "N", "N", "N", "N", "N", "N", "N", "N", "N", "N", "Si", "Si", "Si", "Si", "Si", "Si", "Si", "Si", "Si", "N", "N", "N", "N", "N", "N", "N", "N", "N", "N", "N", "N", "Si", "Si", "Si", "Si", "Si", "Si", "Si", "Si", "Si", "N", "N", "N", "N", "N", "N", "N", "N", "N", "N", "N", "N", "H", "H", "H", "H", "H", "H", "H", "H", "H", "H", "H", "H", "H", "H", "H", "H", "H", "H", "H", "H", "H", "H", "H", "H", "H", "H", "H", "F", "F", "F", "F", "F", "F", "F", "F", "F"], "positions": [[1.52, 2.207, 3.197], [1.52, 9.804, 3.197], [8.099, 6.006, 3.197], [3.908, 4.011, 3.197], [10.487, 0.212, 3.197], [-2.672, 7.809, 3.197], [1.152, 5.177, 3.197], [7.731, 1.378, 3.197], [7.731, 8.975, 3.197], [2.193, 3.798, 3.197], [8.772, 0.0, 3.197], [-4.386, 7.597, 3.197], [-0.203, 9.989, 3.197], [6.376, 6.19, 3.197], [-0.203, 2.392, 3.197], [4.609, 2.426, 3.197], [4.609, 10.023, 3.197], [-1.97, 6.225, 3.197], [-4.406, 10.375, 3.197], [2.173, 6.577, 3.197], [8.752, 2.779, 3.197], [5.059, 1.591, 4.649], [5.059, 9.188, 4.649], [-1.52, 5.39, 4.649], [-3.908, 11.183, 4.649], [2.672, 7.384, 4.649], [9.251, 3.586, 4.649], [-1.152, 10.017, 4.649], [5.427, 6.218, 4.649], [-1.152, 2.42, 4.649], [4.386, 0.0, 4.649], [4.386, 7.597, 4.649], [-2.193, 3.798, 4.649], [0.203, 5.205, 4.649], [6.782, 1.406, 4.649], [6.782, 9.003, 4.649], [1.97, 1.372, 4.649], [1.97, 8.969, 4.649], [8.549, 5.171, 4.649], [4.406, 4.818, 4.649], [10.985, 1.02, 4.649], [-2.173, 8.617, 4.649], [1.51, 2.211, 6.091], [1.51, 9.808, 6.09], [8.089, 6.01, 6.09], [3.909, 4.0, 6.091], [10.489, 0.202, 6.091], [-2.669, 7.799, 6.09], [1.159, 5.184, 6.09], [7.739, 1.386, 6.09], [7.739, 8.983, 6.091], [2.193, 3.798, 6.103], [8.772, 0.0, 6.103], [-4.386, 7.597, 6.103], [-0.219, 9.982, 6.104], [6.36, 6.183, 6.105], [-0.219, 2.385, 6.105], [4.623, 2.416, 6.105], [4.623, 10.013, 6.104], [-1.956, 6.215, 6.104], [-4.404, 10.393, 6.105], [2.174, 6.594, 6.104], [8.753, 2.796, 6.104], [5.077, 1.589, 7.57], [5.076, 9.185, 7.57], [-1.503, 5.387, 7.57], [-3.914, 11.199, 7.57], [2.664, 7.4, 7.57], [9.243, 3.602, 7.57], [-1.162, 10.003, 7.57], [5.417, 6.204, 7.57], [-1.162, 2.406, 7.57], [4.386, 0.0, 7.677], [4.386, 7.597, 7.677], [-2.193, 3.798, 7.676], [0.214, 5.17, 7.536], [6.793, 1.371, 7.536], [6.793, 8.968, 7.536], [1.995, 1.399, 7.536], [1.995, 8.996, 7.536], [8.574, 5.198, 7.536], [4.37, 4.827, 7.536], [10.949, 1.028, 7.536], [-2.209, 8.625, 7.536], [1.546, 2.218, 8.98], [1.546, 9.815, 8.98], [8.124, 6.017, 8.98], [3.885, 4.028, 8.98], [10.465, 0.229, 8.98], [-2.694, 7.826, 8.98], [1.149, 5.149, 8.979], [7.728, 1.351, 8.979], [7.728, 8.948, 8.979], [2.193, 3.798, 9.135], [8.773, 0.0, 9.135], [-4.386, 7.597, 9.135], [-0.141, 9.947, 8.944], [6.438, 6.149, 8.944], [-0.141, 2.35, 8.944], [4.615, 2.501, 8.944], [4.615, 10.098, 8.944], [-1.965, 6.299, 8.944], [-4.475, 10.343, 8.944], [2.105, 6.545, 8.944], [8.684, 2.746, 8.944], [4.546, 1.866, 2.36], [4.546, 9.463, 2.36], [-2.033, 5.664, 2.36], [-3.89, 10.602, 2.359], [2.69, 6.803, 2.359], [9.268, 3.005, 2.359], [-0.657, 10.323, 2.36], [5.922, 6.525, 2.36], [-0.657, 2.727, 2.36], [1.971, 1.461, 2.0], [1.971, 9.058, 2.0], [8.55, 5.26, 2.0], [4.328, 4.775, 2.0], [10.907, 0.976, 2.0], [-2.251, 8.573, 2.0], [0.28, 5.159, 2.0], [6.859, 1.361, 2.0], [6.859, 8.958, 2.0], [4.643, 1.978, 9.814], [4.64, 9.573, 9.814], [-1.939, 5.775, 9.814], [-4.035, 10.629, 9.814], [2.547, 6.829, 9.813], [9.124, 3.032, 9.814], [-0.609, 10.185, 9.814], [5.971, 6.391, 9.813], [-0.608, 2.59, 9.813], [2.047, 1.398, 10.263], [2.047, 8.996, 10.263], [8.625, 5.197, 10.263], [4.343, 4.872, 10.263], [10.923, 1.074, 10.263], [-2.236, 8.67, 10.263], [0.192, 5.122, 10.264], [6.771, 1.324, 10.264], [6.771, 8.922, 10.264]], "held_atoms": [0, 1, 2, 3, 4, 5, 6, 7, 8, 9, 10, 11, 12, 13, 14, 15, 16, 17, 18, 19, 20, 21, 22, 23, 24, 25, 26, 27, 28, 29, 30, 31, 32, 33, 34, 35, 36, 37, 38, 39, 40, 41, 105, 106, 107, 108, 109, 110, 111, 112, 113, 114, 115, 116, 117, 118, 119, 120, 121, 122], "kicked_atoms": [84, 132], "direction_of_the_kick": [0.373, 0.199, 0.906], "moves_of_over_0.2_Å_by_the_end_of_the_trial_at_21.89_eV": {"N 75": [0.14, 0.13, 0.18], "N 81": [0.22, -0.15, 0.15], "Si 84": [1.82, 2.17, 4.98], "Si 87": [0.28, -0.05, 0.27], "Si 90": [0.19, 0.13, 0.33], "N 93": [0.46, 0.51, 0.62], "N 98": [0.14, -0.14, -0.05], "N 99": [-0.31, -0.15, -0.02], "N 103": [-0.02, 0.21, 0.17], "H 123": [-0.62, -0.3, -0.2], "H 125": [0.41, 0.15, 0.03], "H 127": [0.11, 0.28, 0.06], "H 128": [0.23, 0.01, -0.04], "H 130": [0.02, 0.21, 0.03], "H 131": [1.09, -1.3, -1.12], "F 132": [1.82, 4.68, 3.82], "F 135": [0.77, -0.45, 0.25], "F 136": [0.0, -0.24, 0.11], "F 138": [0.18, 0.08, 0.31]}}, "run_times": ["r²SCAN relaxation in VASP (141 atoms): 1,030 s on 32 vCPUs (AMD EPYC).", "single point in VASP (r²SCAN), 9 runs (139 to 141 atoms): 100 to 1,308 s each on 32 vCPUs (AMD EPYC, Intel Xeon).", "single points of a free atom or molecule in VASP, in several spin states (r²SCAN), 5 runs (2 atoms): 38 to 137 s each on 16 vCPUs (AMD EPYC, Intel Xeon).", "a leg of a r²SCAN trajectory in VASP, 10 runs (141 atoms): 1,242 to 4,773 s each on 32 vCPUs (AMD EPYC, Intel Xeon).", "single points in VASP (r²SCAN, r²SCAN+rVV10, PBEsol, RPBE), 2 runs (139 to 141 atoms): 120 to 239 s each on 32 vCPUs (Intel Xeon).", "single points of a free atom or molecule in VASP, in several spin states (r²SCAN, r²SCAN+rVV10, PBEsol, RPBE) (2 atoms): 60 s on 16 vCPUs (AMD EPYC).", "r²SCAN single point in VASP, with Bader's charges by critic2 (141 atoms): 157 s on 32 vCPUs (AMD EPYC).", "single points in VASP (r²SCAN, HSE06), 2 runs (139 to 141 atoms): 842 to 1,455 s each on 32 vCPUs (AMD EPYC).", "single points of a free atom or molecule in VASP, in several spin states (r²SCAN, HSE06) (2 atoms): 52 s on 16 vCPUs (AMD EPYC)."]}